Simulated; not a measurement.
{"formula": "Y8PdTe4Se3", "space_group": "R-3m", "property": "electric field gradients and quadrupole couplings", "method": {"name": "r²SCAN+rVV10", "program": "dft", "known_error": "In our tests on 74 crystals, 83 quadrupole couplings of various elements lay typically 10% from the measured ones, and within 25% four times in five, though small ones can be far off."}, "notes": ["The gradients are for atoms at rest. Vzz is the tensor's principal value of largest size. A site's number counts its element's sites in the structure's order.", "Spin–orbit coupling is left out, which can move the gradients at and beside Te. In our tests it moved some heavy elements' by next to nothing, and Bi's in Bi₂Se₃ by over half."], "caution": "Some of these results are doubtful; see the notes after them.", "values": {"sites": {"Y1": {"Vzz_1e21_V_per_m2": 0.16, "asymmetry": 0.0}, "Y2": {"Vzz_1e21_V_per_m2": -3.48, "asymmetry": 0.09}, "Pd": {"Vzz_1e21_V_per_m2": null}, "Te1": {"Vzz_1e21_V_per_m2": 5.46, "asymmetry": 0.0}, "Te2": {"Vzz_1e21_V_per_m2": 5.6, "asymmetry": 0.02}, "Se": {"Vzz_1e21_V_per_m2": 2.84, "asymmetry": 0.61, "Vzz_axis": "at 18° to its shortest bond (to Y)"}}}, "structure": {"cell": {"a": 8.391, "c": 20.944}, "sites": [["Y", "6c", 0, 0, 0.2588], ["Y", "18h", 0.1599, 0.8401, 0.0731], ["Pd", "3a", 0, 0, 0], ["Te", "3b", 0, 0, 0.5], ["Te", "9d", 0.5, 0, 0.5], ["Se", "9e", 0.5, 0, 0]], "relaxed_in": "r²SCAN+rVV10", "starting_structure": "a calculated one from the Alexandria database"}, "ground_state": {"method": "r²SCAN+rVV10", "program": "dft", "energy_above_hull_meV_per_atom": 25, "magnetic_order": "none"}, "notes_on_the_results": {"notes": ["In 10²¹ V/m², Vzz comes out as +0.99 (asymmetry 0.00) at Pd. That isn't given as a value, since it's what is left of large parts that cancel, on which our codes have disagreed.", "By Löwdin's projections, Se's p orbital along the axis of Vzz holds 1.55 electrons, and the two across it 1.57 each on average. These counts move charge from anions to cations, so they compare only between sites with like neighbours, and to about 0.03 electron. In our tests an imbalance of under 0.2 electron followed the gradient poorly.", "At Y1, Y2, Te1 and Te2, a coarser mesh of k-points may change the gradient by up to a quarter, or by 0.04 × 10²¹ V/m² where it is small."]}, "run_times": {"this_property": ["r²SCAN+rVV10 single point with electric field gradients, 2 runs (16 atoms): 18 s (6×6×6 k-mesh) and 23 s (448 k-points) on 16 vCPUs (AMD EPYC).", "r²SCAN+rVV10 single point (16 atoms, 8×8×8 k-mesh): 52 s on 16 vCPUs (AMD EPYC).", "Together these used 25 vCPU-minutes."]}}